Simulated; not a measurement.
{"formula": "Li6VCl8", "space_group": "Fm-3m", "property": "band gap and magnetic moments under pressure", "method": {"name": "r²SCAN+U (U = 1 eV on V), from cells of slightly less and more volume with the shape and atoms relaxed, at 0 K", "program": "dft", "known_error": "In our tests of r²SCAN on nine mostly stiff crystals without moments, the gap's dE/d ln V was on average 1.0 eV from the measured one and its dE/dP 7 meV per GPa, though a soft crystal's error per GPa can be many times that, and those tests say nothing of a magnet's slopes."}, "notes": ["The remaining notes are on the crystal's structure and ground state.", "In our tests on five chlorides and bromides, the gap in r²SCAN with a U was up to 1.5 eV too narrow.", "r²SCAN+U can choose the wrong magnetic order, or give one to a crystal that really has none."], "caution": "Some of these results are doubtful; see the notes after them.", "structure": {"cell": {"a": 10.26}, "sites": [["Li", "24d", 0, 0.25, 0.25], ["V", "4a", 0, 0, 0], ["Cl", "8c", 0.25, 0.25, 0.25], ["Cl", "24e", 0.2429, 0, 0]], "relaxed_in": "r²SCAN+U (U = 1 eV on V)", "starting_structure": "a measured one from the Crystallography Open Database"}, "values": {"gap_slope_with_pressure_meV_per_GPa": -5.1, "gap_slope_with_log_volume_eV": 0.16, "least_direct_gap_slope_with_log_volume_eV": 0.16, "log_moment_slope_with_log_volume": 0.0, "hydrostatic_bulk_modulus_GPa": 30.6}, "ground_state": {"method": "r²SCAN+U", "program": "dft", "energy_above_hull_meV_per_atom": 0, "band_gap_eV": 3.44, "magnetic_order": "antiferromagnetic"}, "notes_on_the_results": {"notes": ["With 2% less and more volume (steps of 0.02 in ln V), and the shape and atoms relaxed, in the same magnetic order, the pressure changes by +0.64 and −0.58 GPa, which is a bulk modulus of 30.6 GPa.", "The r²SCAN+U gap changes by −3 meV when squeezed and by +3 meV when stretched, so dE/d ln V is 0.16 eV and dE/dP is −5.1 meV per GPa.", "The gap stays direct, so the least direct gap has nearly the same slope.", "The integral of the spin density's size, which is 0.21 μB per atom, changes by 0.00% when squeezed and by 0.00% when stretched, so d ln m/d ln V is 0.00.", "A slope of under 1 eV in the volume is within the method's error, so even its sign is unsure.", "The remaining notes are on the crystal's structure and ground state.", "The spins lie 7.3 Å or more apart and hardly couple, so they would be paramagnetic at all but the lowest temperatures."]}, "run_times": {"this_property": ["r²SCAN+U relaxation in a fixed cell, 5 runs (30 atoms, 72 k-points, spin-polarised): from 19 s (1 step) to 30 s (3 steps) on 16 vCPUs (AMD EPYC), summing to 1.9 min.", "r²SCAN+U single point with band energies, 3 runs (30 atoms, 72 k-points, bands at 21 k-points, spin-polarised): 23 to 28 s each on 16 vCPUs (AMD EPYC), summing to 75 s.", "Together these used 50 vCPU-minutes."]}}